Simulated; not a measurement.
{"formula": "Co2IrO6", "space_group": "P4_2/mnm", "property": "Bader charges", "method": {"name": "r²SCAN+U (U = 2.3 eV on Co), with Bader's analysis of the density", "program": "our DFT code", "known_error": "In our tests on over 100 crystals, our DFT code's and VASP's mean charges of an element differed by 0.01 e in the median, and by about 0.3 e at most, in perchlorates, where our DFT code's match a calculation with all the electrons."}, "notes": ["A Bader charge is not an oxidation state: in a salt it's usually smaller, and in an alloy it also counts how the atoms share the space.", "Our own script averages the atoms' charges, and gives any maximum of the density on a bond between two like atoms of a non-metal or metalloid to those atoms.", "The values leave out spin–orbit coupling.", "The remaining notes are on the crystal's structure and ground state.", "With spin–orbit coupling a gap in r²SCAN+U is usually too narrow, so it needn't be nearer the real one than the gap without.", "r²SCAN+U can choose the wrong magnetic order, or give one to a crystal that really has none."], "caution": "The crystal's structure or ground state is in some doubt; see the notes after the results.", "values": {"mean_charges_e": {"Co": 1.6, "Ir": 2.22, "O": -0.9}, "mean_basin_volumes_Å3": {"Co": 7.0, "Ir": 10.6, "O": 9.9}}, "structure": {"cell": {"a": 4.359, "c": 8.816}, "sites": [["Co", "4e", 0, 0, 0.3341], ["Ir", "2a", 0, 0, 0], ["O", "4f", 0.3063, 0.3063, 0], ["O", "8j", 0.3038, 0.3038, 0.3296]], "relaxed_in": "r²SCAN+U (U = 2.3 eV on Co)", "starting_structure": "a calculated one from the Alexandria database"}, "ground_state": {"method": "r²SCAN+U", "program": "our DFT code", "energy_above_hull_meV_per_atom": 7, "magnetic_order": "antiferromagnetic"}, "notes_on_the_results": {"notes": ["The remaining notes are on the crystal's structure and ground state.", "Where a spin is spread over several atoms, as here, the gap in r²SCAN+U was mostly from a tenth to nearly all of HSE06's in our tests."]}, "run_times": {"this_property": ["Our DFT code, r²SCAN+U single point with Bader charges (36 atoms, 256 k-points, spin-polarised): 2.6 min on 16 vCPUs (AMD EPYC)."]}}